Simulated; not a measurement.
{"formula": "C2H8CdN4O8Re2S2", "space_group": "P-1", "property": "electric field gradients and quadrupole couplings", "method": {"name": "r²SCAN+rVV10", "program": "dft", "known_error": "In our tests on 74 crystals, 83 quadrupole couplings of various elements lay typically 10% from the measured ones, and within 25% four times in five, though small ones can be far off."}, "notes": ["The gradients are for atoms at rest. Vzz is the tensor's principal value of largest size. A coupling is the size of eQVzz/h, for the isotope's tabulated quadrupole moment Q (Stone, IAEA, INDC(NDS)-0833, 2021). A site's number counts its element's sites in the structure's order. The gradients are calculated with harder PAW data than usual, which can change the gradients at elements other than Re by about a tenth.", "Spin–orbit coupling is left out, which can move the gradients at and beside Re. In our tests it moved some heavy elements' by next to nothing, and Bi's in Bi₂Se₃ by over half.", "Our tests had no ²H, and no ¹⁴N in a molecule. Where water or a CH₃, NH₃ or NH₄ group turns, a measured coupling is an average, and can be far smaller.", "The remaining notes are on the crystal's structure and ground state.", "The gap in r²SCAN+rVV10 is typically 20 to 30% too narrow, by our tests."], "caution": "Some of these results are doubtful; see the notes after them.", "values": {"sites": {"Cd": {"Vzz_1e21_V_per_m2": 6.84, "asymmetry": 0.89}, "Re1": {"Vzz_1e21_V_per_m2": 5.73, "asymmetry": 0.71, "Vzz_axis": "at 53° to its shortest bond (to O)", "isotope": "187Re", "quadrupole_coupling_size_MHz": 269, "highest_NQR_line_MHz": 74.5}, "Re2": {"Vzz_1e21_V_per_m2": 3.82, "asymmetry": 0.44, "Vzz_axis": "at 21° to its shortest bond (to O)", "isotope": "187Re", "quadrupole_coupling_size_MHz": 179, "highest_NQR_line_MHz": 51.8}, "C1": {"Vzz_1e21_V_per_m2": 3.72, "asymmetry": 0.16}, "C2": {"Vzz_1e21_V_per_m2": 3.83, "asymmetry": 0.13}, "O1": {"Vzz_1e21_V_per_m2": 2.08, "asymmetry": 0.75, "isotope": "17O", "quadrupole_coupling_size_MHz": 1.29, "highest_NQR_line_MHz": 0.355}, "O2": {"Vzz_1e21_V_per_m2": 4.19, "asymmetry": 0.28, "isotope": "17O", "quadrupole_coupling_size_MHz": 2.59, "highest_NQR_line_MHz": 0.766}, "O3": {"Vzz_1e21_V_per_m2": 3.89, "asymmetry": 0.19, "isotope": "17O", "quadrupole_coupling_size_MHz": 2.41, "highest_NQR_line_MHz": 0.718}, "O4": {"Vzz_1e21_V_per_m2": 2.05, "asymmetry": 0.41, "isotope": "17O", "quadrupole_coupling_size_MHz": 1.27, "highest_NQR_line_MHz": 0.37}, "O5": {"Vzz_1e21_V_per_m2": 2.46, "asymmetry": 0.83, "isotope": "17O", "quadrupole_coupling_size_MHz": 1.53, "highest_NQR_line_MHz": 0.415}, "O6": {"Vzz_1e21_V_per_m2": 4.92, "asymmetry": 0.29, "isotope": "17O", "quadrupole_coupling_size_MHz": 3.05, "highest_NQR_line_MHz": 0.899}, "O7": {"Vzz_1e21_V_per_m2": 2.64, "asymmetry": 0.81, "isotope": "17O", "quadrupole_coupling_size_MHz": 1.64, "highest_NQR_line_MHz": 0.446}, "O8": {"Vzz_1e21_V_per_m2": 2.24, "asymmetry": 0.62, "isotope": "17O", "quadrupole_coupling_size_MHz": 1.39, "highest_NQR_line_MHz": 0.39}, "N1": {"Vzz_1e21_V_per_m2": -6.94, "asymmetry": 0.38, "isotope": "14N", "quadrupole_coupling_size_MHz": 3.43, "highest_NQR_line_MHz": 2.89}, "N2": {"Vzz_1e21_V_per_m2": -6.93, "asymmetry": 0.36, "isotope": "14N", "quadrupole_coupling_size_MHz": 3.43, "highest_NQR_line_MHz": 2.88}, "N3": {"Vzz_1e21_V_per_m2": -6.72, "asymmetry": 0.39, "isotope": "14N", "quadrupole_coupling_size_MHz": 3.32, "highest_NQR_line_MHz": 2.81}, "N4": {"Vzz_1e21_V_per_m2": -6.32, "asymmetry": 0.45, "isotope": "14N", "quadrupole_coupling_size_MHz": 3.12, "highest_NQR_line_MHz": 2.69}, "H1": {"Vzz_1e21_V_per_m2": 3.26, "asymmetry": 0.17, "isotope": "2H", "quadrupole_coupling_size_MHz": 0.225, "highest_NQR_line_MHz": 0.178}, "H2": {"Vzz_1e21_V_per_m2": 3.43, "asymmetry": 0.18, "isotope": "2H", "quadrupole_coupling_size_MHz": 0.237, "highest_NQR_line_MHz": 0.188}, "H3": {"Vzz_1e21_V_per_m2": 3.4, "asymmetry": 0.16, "isotope": "2H", "quadrupole_coupling_size_MHz": 0.235, "highest_NQR_line_MHz": 0.186}, "H4": {"Vzz_1e21_V_per_m2": 3.18, "asymmetry": 0.17, "isotope": "2H", "quadrupole_coupling_size_MHz": 0.219, "highest_NQR_line_MHz": 0.174}, "H5": {"Vzz_1e21_V_per_m2": 3.22, "asymmetry": 0.19, "isotope": "2H", "quadrupole_coupling_size_MHz": 0.222, "highest_NQR_line_MHz": 0.177}, "H6": {"Vzz_1e21_V_per_m2": 3.24, "asymmetry": 0.17, "isotope": "2H", "quadrupole_coupling_size_MHz": 0.224, "highest_NQR_line_MHz": 0.177}, "H7": {"Vzz_1e21_V_per_m2": 3.29, "asymmetry": 0.18, "isotope": "2H", "quadrupole_coupling_size_MHz": 0.228, "highest_NQR_line_MHz": 0.181}, "H8": {"Vzz_1e21_V_per_m2": 3.41, "asymmetry": 0.17, "isotope": "2H", "quadrupole_coupling_size_MHz": 0.236, "highest_NQR_line_MHz": 0.187}, "S1": {"Vzz_1e21_V_per_m2": 20.2, "asymmetry": 0.22, "isotope": "33S", "quadrupole_coupling_size_MHz": 33.8, "highest_NQR_line_MHz": 17.1}, "S2": {"Vzz_1e21_V_per_m2": 20.1, "asymmetry": 0.11, "isotope": "33S", "quadrupole_coupling_size_MHz": 33.7, "highest_NQR_line_MHz": 16.9}}}, "structure": {"cell": {"a": 8.749, "b": 8.968, "c": 9.899, "alpha": 77.15, "beta": 67.94, "gamma": 66.39}, "sites": [["Cd", "2i", 0.0933, 0.2898, 0.4202], ["Re", "2i", 0.0151, 0.9693, 0.7506], ["Re", "2i", 0.2111, 0.5788, 0.0568], ["C", "2i", 0.3742, 0.4653, 0.4132], ["C", "2i", 0.4999, 0.0089, 0.7822], ["O", "2i", -0.007, 0.2715, 0.9055], ["O", "2i", 0.0165, 0.8413, 0.3509], ["O", "2i", 0.0713, 0.8179, 0.6386], ["O", "2i", 0.1865, 0.9179, 0.8165], ["O", "2i", 0.1747, 0.0263, 0.1078], ["O", "2i", 0.2013, 0.411, 0.1876], ["O", "2i", 0.2717, 0.5205, 0.8834], ["O", "2i", 0.3601, 0.6531, 0.0649], ["N", "2i", 0.3672, 0.1508, 0.8111], ["N", "2i", 0.3871, 0.6112, 0.3684], ["N", "2i", 0.4989, 0.6645, 0.6497], ["N", "2i", 0.4888, 0.1108, 0.1132], ["H", "2i", 0.263, 0.1536, 0.9033], ["H", "2i", 0.2884, 0.7122, 0.4123], ["H", "2i", 0.3374, 0.2298, 0.7264], ["H", "2i", 0.3905, 0.6525, 0.7316], ["H", "2i", 0.3893, 0.2196, 0.1332], ["H", "2i", 0.4073, 0.8973, 0.9801], ["H", "2i", 0.4839, 0.6251, 0.2752], ["H", "2i", 0.5051, 0.7772, 0.6128], ["S", "2i", 0.1953, 0.4385, 0.5583], ["S", "2i", 0.3466, 0.0088, 0.3907]], "relaxed_in": "r²SCAN+rVV10", "starting_structure": "a measured one from the Crystallography Open Database"}, "ground_state": {"method": "r²SCAN+rVV10", "program": "dft", "energy_above_hull_meV_per_atom": 100, "magnetic_order": "none"}, "notes_on_the_results": {"notes": ["By Löwdin's projections, Re1's d orbitals hold 4.59 electrons, and dxy + dx²−y² − (dxz + dyz)/2 − dz² is +0.02, with z along the axis of Vzz; Re2's d orbitals hold 4.60 electrons, and dxy + dx²−y² − (dxz + dyz)/2 − dz² is 0.00, with z along the axis of Vzz. These counts move charge from anions to cations, so they compare only between sites with like neighbours, and to about 0.03 electron. A positive imbalance makes Vzz more positive, but uneven p orbitals, which aren't counted, often outweigh it.", "Where the asymmetry is near 1, Vzz's sign and axis say little."]}, "run_times": {"this_property": ["r²SCAN+rVV10 single point with electric field gradients (54 atoms, 80 k-points, 800 eV cutoff): 2.6 min on 16 vCPUs (AMD EPYC).", "r²SCAN+rVV10 single point (54 atoms, 80 k-points): 64 s on 16 vCPUs (AMD EPYC).", "Together these used 59 vCPU-minutes."]}}